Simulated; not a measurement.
{"formula": "Ti2Fe2Co2GaAl", "space_group": "P-4m2", "property": "electric field gradients and quadrupole couplings", "method": {"name": "r²SCAN", "program": "dft", "known_error": "In our tests on 74 crystals, 83 quadrupole couplings of various elements lay typically 10% from the measured ones, and within 25% four times in five, though small ones can be far off."}, "notes": ["The gradients are for atoms at rest. Vzz is the tensor's principal value of largest size. A coupling is the size of eQVzz/h, for the isotope's tabulated quadrupole moment Q (Stone, IAEA, INDC(NDS)-0833, 2021). A site's number counts its element's sites in the structure's order.", "The remaining notes are on the crystal's structure and ground state.", "r²SCAN puts the magnetic metals Cr, Fe and Co too low in energy beside many of their compounds, so one that has been made can seem unstable, most of all where that element is among its competing phases.", "In an intermetallic compound, boride, carbide or silicide of a transition metal, the gap in r²SCAN can be too wide as well as too narrow."], "caution": "Some of these results are doubtful; see the notes after them.", "structure": {"cell": {"a": 4.072, "c": 5.76}, "sites": [["Ti", "1a", 0, 0, 0], ["Ti", "1c", 0.5, 0.5, 0.5], ["Fe", "2g", 0, 0.5, 0.2512], ["Co", "2g", 0, 0.5, 0.7483], ["Ga", "1b", 0.5, 0.5, 0], ["Al", "1d", 0, 0, 0.5]], "relaxed_in": "r²SCAN", "starting_structure": "a calculated one from the Open Quantum Materials Database"}, "values": {"sites": {"Ti1": {"Vzz_1e21_V_per_m2": -1.09, "asymmetry": 0.0, "isotope": "49Ti", "quadrupole_coupling_size_MHz": 6.53, "highest_NQR_line_MHz": 1.4}, "Ti2": {"Vzz_1e21_V_per_m2": 1.1, "asymmetry": 0.0, "isotope": "49Ti", "quadrupole_coupling_size_MHz": 6.58, "highest_NQR_line_MHz": 1.41}, "Fe": {"Vzz_1e21_V_per_m2": 0.009, "asymmetry": 0.89}, "Co": {"Vzz_1e21_V_per_m2": 0.19, "asymmetry": 0.88, "isotope": "59Co", "quadrupole_coupling_size_MHz": 1.93, "highest_NQR_line_MHz": 0.379}, "Ga": {"Vzz_1e21_V_per_m2": 0.128, "asymmetry": 0.0, "isotope": "69Ga", "quadrupole_coupling_size_MHz": 0.528, "highest_NQR_line_MHz": 0.264}, "Al": {"Vzz_1e21_V_per_m2": -0.044, "asymmetry": 0.0, "Vzz_axis": "along c", "isotope": "27Al", "quadrupole_coupling_size_MHz": 0.154, "highest_NQR_line_MHz": 0.046}}}, "ground_state": {"method": "r²SCAN", "program": "dft", "energy_above_hull_meV_per_atom": 36, "magnetic_order": "none"}, "notes_on_the_results": {"notes": ["By Löwdin's projections, Al's p orbital along the axis of Vzz holds 0.92 electrons, and the two across it 0.91 each on average. These counts move charge from anions to cations, so they compare only between sites with like neighbours, and to about 0.03 electron. In our tests an imbalance of under 0.2 electron followed the gradient poorly.", "Where the asymmetry is near 1, Vzz's sign and axis say little."]}, "run_times": {"this_property": ["r²SCAN single point with electric field gradients (8 atoms, 392 k-points): 18 s on 4 vCPUs (AMD EPYC).", "r²SCAN single point (8 atoms, 392 k-points): 18 s on 4 vCPUs (AMD EPYC).", "Together these used 2.4 vCPU-minutes."]}}